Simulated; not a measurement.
{"material": "amorphous SiO₂/largely crystalline HfO₂ with an oxide layer of 50% Ga and 50% Gd", "family": "dipole layers between amorphous silica and largely crystalline hafnia", "design": {"dopant": "Ga", "codopant": "Gd", "share": 50}, "added_cations_1e14_per_cm2": {"Ga": 3.63, "Gd": 3.63}, "method": "Learned potentials made this structure. NEP89 quenched the two films, and PET-MAD relaxed them, and then, with every mass set to 25 u, melted the middle of the stack at 5000 K, held it at 3200 K for 4.5 ps, cooled it to 1400 K in 9 ps and then to 100 K, and relaxed it. r²SCAN in VASP at 420 eV (PAW, Γ point, dipole correction) then relaxed it for up to 12 steps, towards 0.12 eV/Å. Atoms tagged 0 stayed where the potentials put them, and those tagged 2 moved as one body. A threshold shift is the vacuum step of a blank, which is the same stack with a layer of HfO₂, less this stack's. The learned potential is poor for open 4f shells, so it melted Y in place of Gd, and only the DFT relaxation tells the two apart. There Gd is trivalent, with its 4f electrons held in the core, so their levels are left out of the gap. Our DFT code has no PAW file of Eu, Gd or Yb with 4f in the core, so VASP calculated these cells. The undoped ones are our DFT code's.", "check_against_measurements": "This method missed its check: for six elements, differences between mean shifts were 0.32 V off, where 0.25 was allowed and predicting no change gives 0.44. That supports a large change's direction, and not its size. The other quantities are unchecked. No measured shift was compared for Ga. Measured with Gd alone, in other stacks: about −0.35 V from a cap of unknown dose, though +0.11 V without the gate's silicon overlayer (Caraveo-Frescas et al., Applied Physics Letters, 2012).", "limits": "There is no silicon channel, gate metal or fixed charge, and the layer was put at the interface by hand. The potentials have no explicit long-range electrostatics. PET-MAD's energies favour large dipoles more than r²SCAN's do, so it probably exaggerates differences between layers. The slab's free faces can set its gap. The melt's height is fixed by an assumed volume for each oxide, which the added thickness mostly repeats.", "note": "This is one small glass. Its step scatters from glass to glass by 0.6 to 1.2 V, depending on the layer, so only the mean of many is a prediction. A state's shares are of its weight inside VASP's PAW spheres, and another division would give other shares.", "zero_of_the_shifts": "The blank only adds HfO₂ to HfO₂, which should shift nothing, yet its vacuum step lies 0.26 ± 0.05 V from that of the stack with no layer, for an unknown cause. So the zero of these shifts is unsure by about that much, and those from the blank were mostly more negative than the measured ones. This layer's mean shift is negative from the blank and positive from the stack with no layer, so the calculation doesn't show which way it moves a threshold.", "threshold_shift_of_all_cells_V": {"mean": -0.247, "standard_error": 0.072, "cells": 127, "mean_from_the_stack_with_no_layer": 0.017}, "r2SCAN": {"vacuum_step_hafnia_less_silica_eV": -2.224, "slab_gap_eV": 3.774, "highest_filled_state_shares": {"Si": 0.01, "O": 0.97, "Hf": 0.0, "Ga": 0.0, "Gd": 0.02}, "lowest_empty_state_shares": {"Si": 0.0, "O": 0.32, "Hf": 0.15, "Ga": 0.36, "Gd": 0.16}, "threshold_shift_V": -0.178, "largest_force_left_eV_per_angstrom": 0.093, "dopants": {"Ga": {"effective_coordination_number": 4.09, "oxygen_bond_angstrom": 1.889, "share_of_its_oxygens_on_Si": 0.15, "share_of_its_oxygens_on_Hf": 0.62}, "Gd": {"effective_coordination_number": 5.0, "oxygen_bond_angstrom": 2.266, "share_of_its_oxygens_on_Si": 0.35, "share_of_its_oxygens_on_Hf": 0.55}}, "Si_O_Si_bridges": 44, "oxygens_on_one_Si": 8, "O_O_bonds": 0}, "structure_from_the_learned_potentials": {"cell_angstrom": [10.5, 10.5, 29.0], "elements": "Si O O O O O Si Si Si O O Si O O O O Si O Si O O Si Si O O O Si O O Si O O Si Si O Si O Si O O Si Si Si O O O O O Si O O O O O O O O O Si O O O Si O Si O Si O O O Si O Hf Hf Hf O O O O O O O O O O O O Hf Hf Hf O O Hf Hf Hf O Hf Hf O Hf Hf O O O O O Hf O O O Hf Hf O Hf O O O Hf O Hf O O O O O O O O Hf O O O O O O Hf Hf Hf O Hf O O O O O Ga Gd O O Gd O O Gd Ga O Gd O Ga O O O O O Ga", "tags": "11100010111010010101100000010100011110001100100101010010101101101001010122221122211221111112112221212121112211112111221221111222221221212221112211111111111111111111", "positions_angstrom": [[8.271, 5.925, 11.344], [8.973, 5.416, 9.972], [4.708, 9.82, 10.17], [1.648, 9.165, 5.722], [3.771, 7.743, 5.344], [7.476, 1.032, 5.985], [2.946, 2.128, 12.272], [8.667, 5.42, 8.398], [6.018, 5.862, 14.783], [2.006, 0.787, 12.187], [5.935, 3.386, 11.421], [5.131, 8.196, 6.131], [4.344, 1.944, 17.879], [7.151, 5.95, 8.279], [3.136, 3.356, 7.288], [5.749, 8.099, 11.833], [9.757, 3.975, 6.376], [6.654, 5.754, 11.225], [4.71, 3.02, 7.26], [3.845, 1.971, 10.914], [2.0, 4.354, 9.498], [0.182, 9.459, 6.338], [2.316, 7.725, 6.041], [6.136, 0.165, 8.008], [9.752, 8.157, 6.001], [8.655, 4.036, 7.565], [6.038, 0.501, 6.448], [0.828, 8.868, 11.78], [9.465, 2.635, 5.571], [2.402, 4.801, 11.041], [4.958, 1.707, 6.322], [1.26, 6.576, 5.622], [10.224, 6.617, 6.186], [1.756, 7.643, 12.303], [3.832, 2.219, 13.616], [5.299, 2.361, 10.359], [7.659, 6.164, 14.712], [5.891, 5.716, 7.29], [1.317, 1.88, 8.589], [0.708, 3.971, 7.093], [6.164, 10.332, 9.582], [5.486, 4.858, 11.85], [0.189, 0.71, 8.748], [9.818, 6.382, 7.758], [3.297, 8.449, 12.278], [0.458, 9.828, 7.914], [9.933, 0.17, 5.622], [6.418, 1.207, 10.368], [9.016, 1.282, 6.339], [2.082, 3.534, 12.021], [6.062, 6.858, 6.116], [0.061, 0.402, 10.32], [9.345, 1.273, 7.959], [4.539, 5.926, 8.181], [3.657, 7.526, 10.023], [2.402, 7.455, 7.651], [8.398, 7.525, 11.656], [9.585, 5.311, 5.448], [0.606, 0.019, 11.823], [4.007, 5.123, 11.247], [4.741, 8.423, 7.702], [10.084, 0.468, 12.958], [7.29, 8.716, 11.664], [5.104, 2.772, 8.804], [4.403, 8.512, 11.061], [5.697, 9.625, 5.625], [1.774, 3.389, 8.158], [8.989, 5.047, 12.453], [5.662, 4.224, 6.69], [1.68, 6.231, 11.476], [3.788, 7.325, 8.458], [7.289, 9.3, 10.114], [4.308, 4.378, 23.216], [7.808, 9.63, 23.234], [6.058, 1.713, 22.119], [7.808, 0.598, 21.842], [2.497, 4.494, 19.925], [0.915, 4.491, 17.768], [6.06, 8.336, 23.603], [4.309, 3.124, 21.631], [7.812, 8.379, 21.648], [5.48, 5.029, 13.486], [7.77, 9.927, 17.918], [6.056, 5.525, 23.648], [6.055, 0.279, 23.655], [4.193, 7.108, 17.991], [6.304, 1.572, 16.172], [2.57, 5.874, 18.529], [4.309, 8.626, 19.441], [5.819, 5.87, 18.006], [6.08, 7.182, 19.8], [4.308, 0.597, 21.834], [9.659, 5.898, 18.112], [0.864, 3.229, 19.595], [4.308, 9.632, 23.231], [0.808, 0.598, 21.834], [0.808, 4.379, 23.221], [7.926, 3.415, 19.545], [4.31, 8.377, 21.647], [6.014, 0.684, 18.22], [7.807, 4.377, 23.219], [2.371, 2.227, 16.007], [2.558, 0.282, 23.652], [4.075, 4.587, 17.924], [4.521, 9.836, 17.728], [9.502, 9.731, 19.856], [2.56, 6.967, 22.128], [9.555, 3.086, 23.594], [9.556, 1.964, 20.005], [0.71, 1.83, 18.113], [4.245, 3.193, 19.49], [0.755, 8.606, 19.537], [9.561, 8.338, 23.604], [7.723, 8.554, 19.455], [9.651, 4.517, 19.709], [0.317, 9.674, 17.724], [7.809, 5.853, 21.836], [9.557, 1.716, 22.123], [5.232, 7.232, 15.04], [9.56, 6.969, 22.129], [2.56, 5.526, 23.649], [2.478, 9.649, 19.42], [6.032, 9.74, 19.778], [9.384, 7.175, 19.766], [8.357, 4.311, 17.487], [2.559, 3.086, 23.586], [0.804, 3.125, 21.637], [9.559, 0.281, 23.656], [2.558, 1.715, 22.117], [7.808, 3.126, 21.634], [2.586, 1.996, 19.971], [9.558, 5.526, 23.649], [0.81, 5.85, 21.835], [2.657, 7.214, 20.06], [0.809, 8.376, 21.647], [9.447, 0.626, 18.345], [0.808, 9.632, 23.23], [6.059, 6.968, 22.127], [6.057, 3.084, 23.588], [0.6, 2.982, 16.302], [5.962, 1.963, 19.952], [10.408, 4.219, 14.999], [4.31, 5.851, 21.83], [2.558, 8.338, 23.601], [7.839, 3.057, 14.534], [0.342, 8.664, 16.093], [3.485, 8.402, 14.594], [7.648, 7.064, 17.607], [1.741, 7.405, 13.893], [4.517, 2.811, 15.6], [5.805, 4.874, 16.075], [9.482, 1.625, 16.227], [8.467, 0.521, 14.219], [8.866, 4.518, 14.126], [9.122, 9.13, 15.339], [2.54, 0.435, 17.591], [6.184, 4.477, 19.372], [8.338, 7.521, 15.82], [10.022, 6.936, 16.298], [2.065, 9.327, 15.897], [0.94, 7.046, 18.248], [7.435, 9.764, 12.85], [7.791, 1.946, 18.19], [7.839, 2.742, 16.365]]}, "structure_after_r2SCAN": {"cell_angstrom": [10.5, 10.5, 29.0], "elements": "Si O O O O O Si Si Si O O Si O O O O Si O Si O O Si Si O O O Si O O Si O O Si Si O Si O Si O O Si Si Si O O O O O Si O O O O O O O O O Si O O O Si O Si O Si O O O Si O Hf Hf Hf O O O O O O O O O O O O Hf Hf Hf O O Hf Hf Hf O Hf Hf O Hf Hf O O O O O Hf O O O Hf Hf O Hf O O O Hf O Hf O O O O O O O O Hf O O O O O O Hf Hf Hf O Hf O O O O O Ga Gd O O Gd O O Gd Ga O Gd O Ga O O O O O Ga", "tags": "11100010111010010101100000010100011110001100100101010010101101101001010122221122211221111112112221212121112211112111221221111222221221212221112211111111111111111111", "positions_angstrom": [[8.16, 5.804, 11.282], [8.985, 5.368, 9.964], [4.648, 9.784, 10.179], [1.648, 9.165, 5.722], [3.771, 7.743, 5.344], [7.476, 1.032, 5.985], [2.824, 2.073, 12.179], [8.667, 5.42, 8.398], [5.704, 5.805, 14.659], [1.866, 0.754, 12.15], [5.794, 3.307, 11.455], [5.131, 8.196, 6.131], [3.925, 1.605, 17.715], [7.151, 5.95, 8.279], [3.136, 3.356, 7.288], [5.626, 7.909, 11.727], [9.757, 3.975, 6.376], [6.561, 5.633, 11.026], [4.71, 3.02, 7.26], [3.742, 1.898, 10.837], [1.898, 4.367, 9.463], [0.182, 9.459, 6.338], [2.316, 7.725, 6.041], [6.136, 0.165, 8.008], [9.752, 8.157, 6.001], [8.655, 4.036, 7.565], [6.038, 0.501, 6.448], [0.719, 8.821, 11.806], [9.465, 2.635, 5.571], [2.306, 4.784, 10.986], [4.958, 1.707, 6.322], [1.26, 6.576, 5.622], [10.224, 6.617, 6.186], [1.672, 7.603, 12.295], [3.681, 2.118, 13.537], [5.226, 2.294, 10.345], [7.353, 5.986, 14.631], [5.891, 5.716, 7.29], [1.317, 1.88, 8.589], [0.708, 3.971, 7.093], [6.105, 10.274, 9.564], [5.357, 4.828, 11.701], [0.189, 0.71, 8.748], [9.818, 6.382, 7.758], [3.196, 8.444, 12.279], [0.458, 9.828, 7.914], [9.933, 0.17, 5.622], [6.348, 1.138, 10.387], [9.016, 1.282, 6.339], [2.007, 3.506, 11.963], [6.062, 6.858, 6.116], [-0.007, 0.367, 10.3], [9.345, 1.273, 7.959], [4.539, 5.926, 8.181], [3.534, 7.525, 10.004], [2.402, 7.455, 7.651], [8.276, 7.394, 11.644], [9.585, 5.311, 5.448], [0.482, -0.034, 11.804], [3.911, 5.079, 11.047], [4.741, 8.423, 7.702], [9.924, 0.408, 12.914], [7.147, 8.552, 11.562], [5.104, 2.772, 8.804], [4.291, 8.475, 11.052], [5.697, 9.625, 5.625], [1.774, 3.389, 8.158], [8.753, 4.869, 12.412], [5.662, 4.224, 6.69], [1.603, 6.202, 11.461], [3.788, 7.325, 8.458], [7.193, 9.173, 10.034], [3.842, 3.985, 22.987], [7.343, 9.237, 23.005], [5.592, 1.32, 21.89], [7.342, 0.205, 21.613], [2.068, 4.121, 19.702], [0.467, 4.188, 17.598], [5.594, 7.943, 23.374], [3.844, 2.732, 21.402], [7.346, 7.986, 21.42], [5.207, 5.112, 13.299], [7.328, 9.616, 17.725], [5.59, 5.132, 23.42], [5.589, -0.114, 23.426], [3.756, 6.755, 17.78], [5.879, 1.31, 16.03], [2.14, 5.518, 18.323], [3.85, 8.255, 19.221], [5.408, 5.547, 17.864], [5.62, 6.81, 19.621], [3.842, 0.204, 21.605], [9.228, 5.599, 17.907], [0.409, 2.917, 19.396], [3.842, 9.239, 23.002], [0.342, 0.206, 21.606], [0.342, 3.986, 22.992], [7.485, 3.097, 19.365], [3.845, 7.984, 21.418], [5.574, 0.342, 18.01], [7.341, 3.984, 22.99], [1.962, 2.014, 15.862], [2.092, -0.111, 23.423], [3.666, 4.229, 17.718], [4.087, 9.49, 17.477], [9.02, 9.385, 19.666], [2.094, 6.574, 21.899], [9.089, 2.693, 23.365], [9.1, 1.617, 19.812], [0.221, 1.553, 17.922], [3.813, 2.842, 19.3], [0.284, 8.263, 19.34], [9.095, 7.945, 23.376], [7.269, 8.223, 19.256], [9.204, 4.181, 19.497], [-0.119, 9.382, 17.601], [7.343, 5.46, 21.607], [9.092, 1.323, 21.894], [5.099, 7.249, 15.007], [9.094, 6.576, 21.9], [2.094, 5.133, 23.42], [2.045, 9.251, 19.248], [5.565, 9.363, 19.541], [8.94, 6.831, 19.564], [7.814, 4.077, 17.345], [2.094, 2.693, 23.358], [0.338, 2.732, 21.408], [9.094, -0.112, 23.427], [2.092, 1.322, 21.888], [7.342, 2.733, 21.405], [2.125, 1.622, 19.739], [9.092, 5.133, 23.42], [0.344, 5.457, 21.606], [2.25, 6.816, 19.853], [0.343, 7.983, 21.418], [8.987, 0.306, 18.168], [0.342, 9.24, 23.001], [5.593, 6.575, 21.898], [5.591, 2.691, 23.359], [0.184, 2.703, 16.133], [5.497, 1.571, 19.757], [9.994, 4.042, 14.961], [3.844, 5.458, 21.601], [2.092, 7.945, 23.372], [7.426, 2.898, 14.408], [-0.064, 8.476, 15.9], [3.326, 8.476, 14.647], [7.189, 6.822, 17.475], [1.678, 7.319, 13.879], [4.121, 2.684, 15.568], [5.355, 4.78, 15.887], [9.046, 1.392, 16.079], [8.163, 0.464, 14.016], [8.465, 4.383, 14.078], [8.726, 8.996, 15.195], [2.086, 0.189, 17.501], [5.715, 4.102, 19.206], [7.892, 7.426, 15.73], [9.576, 6.779, 16.188], [1.628, 9.198, 15.779], [0.51, 6.691, 18.106], [7.193, 9.643, 12.707], [7.348, 1.638, 18.027], [7.403, 2.487, 16.218]]}, "run_times": ["melt and quench of 2 cells with the learned potential PET-MAD, 64 runs (164 atoms): 2,057 to 6,006 s each on 4 vCPUs (AMD EPYC, Intel Xeon).", "r²SCAN relaxation in VASP, 128 runs (164 atoms): 803 to 10,857 s each on 16 vCPUs (AMD EPYC, Intel Xeon).", "HSE06 single point in VASP, 4 runs (164 atoms): 1,574 to 2,315 s each on 16 vCPUs (AMD EPYC, Intel Xeon)."]}